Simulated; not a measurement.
{"formula": "AgCd2InS4", "space_group": "I-42m", "property": "point defect", "of": {"defect": "Cd on Ag's site"}, "method": {"name": "r²SCAN+rVV10 supercell at one k-point, searched from several starting structures in PBEsol, corrected for its size, and set against HSE06's band edges", "program": "VASP 6.6.1, with our DFT code for the band edges and the permittivity, and pydefect 0.10.1 for the correction", "known_error": "This sort of defect wasn't checked systematically, but donors' levels deeper than 0.1 eV were 0.4 eV from measured ones on average, and anion vacancies' 0.6 eV; formation energies were 0.5 eV off for Schottky and Frenkel pairs, nearly all in halides, and a like calculation of neutral oxygen vacancies was 0.8 eV off."}, "notes": ["Charges from +1 to −1 were calculated, in a supercell of 48 atoms whose images lie 10.9 Å apart. There, at one mean-value k-point, away from Γ, VASP relaxed eight defect structures with PBEsol, and then, with r²SCAN+rVV10, the best at each charge that the defect held. A relaxation stops, often at its first step in the second functional, once it is predicted to gain under 4 meV more in the first or 8 meV in the second, and that gain is counted. One that runs out of steps may have up to 50 meV left. The size correction (after Kumagai and Oba) uses a static permittivity of 9.1 to 9.3 by axis.", "Only the nearest neighbours are listed, so longer bonds may be left out.", "The remaining notes are on the crystal's structure and ground state.", "r²SCAN+rVV10 puts Cu's and Ag's filled d levels too high, so such a compound's gap is typically 0.6 to 1.1 eV too narrow, and can close."], "caution": "Some of these results are doubtful; see the notes after them.", "structure": {"cell": {"a": 5.864, "c": 11.463}, "sites": [["Ag", "2a", 0, 0, 0], ["Cd", "4d", 0, 0.5, 0.25], ["In", "2b", 0, 0, 0.5], ["S", "8i", 0.2444, 0.2444, 0.377]], "relaxed_in": "r²SCAN+rVV10", "starting_structure": "a calculated one from the Alexandria database"}, "values": {"host_band_gap_eV": 1.76, "stable_charges": [1, 0], "transition_levels": [{"charges": "+1/0", "above_valence_band_eV": 1.74, "below_conduction_band_eV": 0.02, "kind": "shallow donor"}], "formation_energy_with_fermi_level_at_valence_band_top_eV": {"+1": -0.79, "0": 0.95}, "formation_energy_with_fermi_level_in_mid_gap_eV": 0.09, "growth_for_these_energies": {"favours_the_defect": "most", "chemical_potentials_from_elements_at_0_K_eV": {"Cd": -1.25, "Ag": 0.0}, "in_equilibrium_with": ["elemental Ag", "solid CdS from the Materials Project", "solid CdIn₂S₄ from the Materials Project"]}, "opposite_growth": {"chemical_potentials_from_elements_at_0_K_eV": {"Cd": -1.49, "Ag": -0.12}, "in_equilibrium_with": ["solid Ag₂S from the Materials Project", "solid CdIn₂S₄ from the Materials Project", "solid AgS₂ (structure by analogy)"], "adds_to_formation_energy_eV": 0.12}}, "ground_state": {"method": "r²SCAN+rVV10", "program": "our DFT code", "energy_above_hull_meV_per_atom": 5, "magnetic_order": "none"}, "notes_on_the_results": {"notes": ["Aligned by the mean electrostatic potential, HSE06's valence-band top lies 0.43 eV below r²SCAN+rVV10's, and its conduction-band bottom 0.25 eV above r²SCAN+rVV10's, whose gap is 1.07 eV with the supercell's settings. Unless it is said below, a deep level stays put while those edges move, so its depth changes by that edge's shift.", "The level (+1/0) is shallow: no deeper state of its electron was found by a search that began in PBEsol, and a hydrogen-like model with a calculated band mass of 0.16 free-electron masses binds it by roughly 0.025 eV.", "At a charge of +1, it has 4 S at 2.54 Å, where Ag had 4 S at 2.55 Å.", "These energies put the crystal 5 meV per atom above its competing phases of other formulas, which is within the functional's error, so it is taken as level with them, which narrows the chemical potentials' range or fixes them.", "At a charge of −1 the extra electrons spread widely from each of the search's usual starting structures that settled in PBEsol, whose conduction band lies too low. So four distorted starting structures were relaxed again at a k-point where that band lies 0.65 eV higher. The lowest structure that kept those electrons localised wasn't the best at that charge back at the usual k-point. A DX centre isn't ruled out.", "With the Fermi level less than 0.79 eV above the valence-band top its energy is below zero, so it would form until it had pushed the Fermi level back."]}, "run_times": {"this_property": ["Our DFT code, r²SCAN single point, 2 runs (8 atoms): 9 s (75 k-points) and 10 s (200 k-points) on 4 vCPUs (AMD EPYC).", "Our DFT code, r²SCAN single point with band energies, 3 runs (8 atoms): from 7 s (75 k-points, bands at 3 k-points) to 15 s (75 k-points, bands at 49 k-points) on 4 vCPUs (AMD EPYC), summing to 32 s.", "Our DFT code, HSE06 single point (8 atoms, 75 k-points): 25 s on 16 vCPUs (AMD EPYC).", "Our DFT code, r²SCAN DFPT Γ-point phonons, permittivity and Born charges with their ground state (8 atoms, 147 k-points, 8×8×8 k-mesh for the density and further k-points of its own for the field's response): 71 s on 16 vCPUs (AMD EPYC).", "pydefect, finite-size charge corrections, 9 runs: 2 to 3 s each on 4 vCPUs, summing to 26 s.", "Its runs, timed or not, include those on the perfect crystal, and any on an element, but not those behind its hull of competing phases."]}}